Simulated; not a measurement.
{"formula": "C12H8Br2CoN4", "space_group": "Pnnm", "property": "refractive index and optical absorption", "method": {"name": "r²SCAN+rVV10 by independent particles, moved to HSE06's gap, without excitons, local fields, phonons or spin–orbit coupling", "program": "dft", "known_error": "We have no test on magnets, and in our tests on 54 other crystals with direct gaps over 1.2 eV, it missed the refractive index measured below the gap by 3% on average."}, "notes": ["In a magnet one shift for all transitions is crude, and those within an ion's own shell, which colour many such crystals, are missing. Local fields would lower the index and the absorption most for light polarised perpendicular to its chains.", "The onsets share the error of HSE06's gap. In our tests on 44 magnetic insulators of 3d metals, HSE06 missed the measured gap, mostly an edge of absorption, by 0.7 eV on average, and was usually too wide.", "Coordinates of k are in the reciprocal axes of the conventional cell.", "The remaining notes are on the crystal's structure and ground state.", "Without a U, the gap in r²SCAN+rVV10 of a compound with moments on an open d shell can be several times too narrow.", "r²SCAN+rVV10 can choose the wrong magnetic order, or give one to a crystal that really has none."], "caution": "The crystal's structure or ground state is in some doubt; see the notes after the results.", "structure": {"cell": {"a": 6.844, "b": 26.759, "c": 3.696}, "sites": [["Co", "2a", 0, 0, 0], ["C", "4g", 0.0601, 0.2003, 0], ["C", "4g", 0.009, 0.8878, 0], ["C", "4g", 0.0801, 0.839, 0], ["C", "4g", 0.282, 0.831, 0], ["C", "4g", 0.3195, 0.9201, 0], ["C", "4g", 0.4013, 0.8727, 0], ["N", "4g", 0.1843, 0.2296, 0], ["N", "4g", 0.1257, 0.9276, 0], ["H", "4g", 0.1461, 0.1048, 0], ["H", "4g", 0.3406, 0.7935, 0], ["H", "4g", 0.4104, 0.9532, 0], ["H", "4g", 0.4415, 0.1314, 0], ["Br", "4g", 0.2597, 0.529, 0]], "relaxed_in": "r²SCAN+rVV10", "starting_structure": "a measured one from the Crystallography Open Database"}, "values": {"refractive_index_at_long_wavelengths": 1.8, "electronic_permittivity": 3.23, "refractive_index_at_589_nm": 1.85, "refractive_index_at_589_nm_by_polarisation": {"along a": 1.93, "along b": 1.96, "along c": 1.64}, "birefringence_at_long_wavelengths": 0.294, "birefringence_at_589_nm": 0.32, "abbe_number": 21, "onset_of_direct_absorption_at_1_per_μm_eV": 3.33, "onset_above_band_gap_eV": 0.38, "onset_of_direct_absorption_at_10_per_μm_eV": 4.33, "direct_absorption_at_589_nm_per_μm": 0, "efficiency_of_an_ideal_solar_cell_0.5_μm_thick_by_direct_absorption_percent": 1.6}, "ground_state": {"method": "r²SCAN+rVV10", "program": "dft", "energy_above_hull_meV_per_atom": 286, "magnetic_order": "ferromagnetic", "kind_of_order_is_decided_in_this_method": false}, "notes_on_the_results": {"notes": ["Every transition is moved up by 1.57 eV, which makes the least direct gap 3.21 eV, as in HSE06. The band gap in HSE06 is 2.95 eV, and without phonons nothing is absorbed between the two.", "The transition across r²SCAN+rVV10's least direct gap, at the zone-boundary point k = (0.5, 0, 0.5), is forbidden or nearly so: its Kane energy 2|p|²/m is under 0.01 eV. The first transition at that point whose mean Kane energy is 1 eV or more lies 1.44 eV higher.", "Some polarisation reaches 1 per μm at 3.32 eV, and each has done so by 3.61 eV. But they don't all reach it at once until 4.05 eV. By axis, it is first reached at 3.60 eV along a, 3.60 eV along b and 3.32 eV along c.", "Up to 10 eV, the mean ε₂, smoothed by 0.1 eV, has peaks of 0.82 at 4.4 eV, 6.2 at 6.2 eV, 2.7 at 7.6 eV and 2.2 at 9.2 eV.", "Sunlight (AM1.5G) offers 2.1 mA/cm² above the band gap of 2.95 eV, of which a film 500 nm thick on a mirror, with no reflection at its front, absorbs 0.7 by direct transitions. With only the radiative loss of a perfect absorber with that gap, a film's efficiency would be 1.6%.", "The remaining notes are on the crystal's structure and ground state.", "The crystal's relaxation moved far from the starting structure.", "Its volume ends 6% smaller than in the measured structure from which it began. The calculation leaves out thermal and zero-point expansion.", "An atom of Co has a shortest bond of 2.12 Å, against 2.33 in the starting structure.", "The magnetic order is undecided, since the lowest states are too close to rank with confidence."]}, "run_times": {"this_property": ["HSE06 single point with band energies (54 atoms, 18 k-points, bands at 7 k-points, spin-polarised): 88 s on 32 vCPUs (AMD EPYC).", "r²SCAN+rVV10 single point with independent-particle optics (54 atoms, 56 k-points, 28-point k-mesh for the optics, 270 bands, k·p interpolation between the k-points, spin-polarised): 1.7 min on 16 vCPUs (AMD EPYC).", "r²SCAN+rVV10 single point with independent-particle optics (54 atoms, 56 k-points, 1 k-point for the optics, 84 empty bands, spin-polarised): 1.7 min on 16 vCPUs (AMD EPYC).", "Together these used 1.7 vCPU-hours."]}}